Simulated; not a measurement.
{"formula": "C18H12Lu2O14", "space_group": "P-1", "property": "band gap", "method": {"name": "HSE06, without phonons or spin–orbit coupling, but for the values that name the coupling", "program": "dft"}, "notes": ["Coordinates of k are in the reciprocal axes of the conventional cell."], "values": {"band_gap_eV": 4.32, "gap_type": "indirect, but nearly direct", "valence_top_at": "zone-boundary point k = (0, 0, 0.5)", "conduction_bottom_at": "zone-boundary point k = (0.5, −0.5, 0)", "least_direct_gap_eV": 4.33, "least_direct_gap_at": "zone-boundary point k = (0.5, −0.5, 0)", "band_gap_with_spin_orbit_eV": 4.31}, "structure": {"cell": {"a": 6.957, "b": 7.426, "c": 10.077, "alpha": 74.88, "beta": 71.67, "gamma": 87.99}, "sites": [["Lu", "2i", 0.1886, 0.2836, 0.4863], ["H", "2i", 0.228, 0.4101, 0.1489], ["H", "2i", 0.182, 0.8046, 0.0889], ["H", "2i", 0.3398, 0.3887, 0.8959], ["H", "2i", 0.276, 0.6606, 0.332], ["H", "2i", 0.4314, 0.8085, 0.8497], ["H", "2i", 0.4937, 0.5859, 0.333], ["C", "2i", 0.0639, 0.4905, 0.8565], ["C", "2i", 0.126, 0.4659, 0.7077], ["C", "2i", 0.1281, 0.4477, 0.0839], ["C", "2i", 0.1913, 0.4373, 0.9415], ["C", "2i", 0.212, 0.9886, 0.2794], ["C", "2i", 0.3222, 0.8888, 0.0496], ["C", "2i", 0.3602, 0.997, 0.1339], ["C", "2i", 0.4176, 0.9285, 0.5575], ["C", "2i", 0.4613, 0.8909, 0.9161], ["O", "2i", 0.0317, 0.5374, 0.6193], ["O", "2i", 0.1117, 0.8344, 0.3485], ["O", "2i", 0.198, 0.1291, 0.3273], ["O", "2i", 0.2471, 0.9887, 0.6062], ["O", "2i", 0.2672, 0.357, 0.6723], ["O", "2i", 0.3583, 0.5502, 0.3346], ["O", "2i", 0.4707, 0.7638, 0.5921]], "relaxed_in": "r²SCAN+rVV10", "starting_structure": "a measured one from the Crystallography Open Database"}, "ground_state": {"method": "r²SCAN+rVV10", "program": "dft", "energy_above_hull_meV_per_atom": 130, "band_gap_eV": 3.29, "magnetic_order": "none"}, "notes_on_the_results": {"notes": ["The gap with spin–orbit coupling is HSE06's, less the 0.01 eV that the coupling takes from the gap in r²SCAN on this structure."], "on_the_method": {"known_error": "In our tests on crystals other than halides to which it gave 4 to 6 eV, HSE06 missed 14 measured band gaps by 0.4 eV on average, nearly always too narrow, and 28 edges of absorption by as much, either way."}}, "run_times": {"this_property": ["HSE06 single point with band energies (46 atoms, 12 k-points, bands at 7 k-points): 47 s on 16 vCPUs (AMD EPYC).", "r²SCAN single point, 2 runs (46 atoms): 8 s (24 k-points) and 24 s (100 k-points) on 16 vCPUs (AMD EPYC).", "r²SCAN single point with band energies, 3 runs (46 atoms, 24 k-points): from 16 s (bands at 15 k-points) to 28 s (bands at 108 k-points) on 16 vCPUs, summing to 61 s.", "r²SCAN+SOC single point with band energies (46 atoms, 24 k-points, with a search for the band edges over many further k-points): 38 s on 16 vCPUs (AMD EPYC).", "Together these used 47 vCPU-minutes.", "Of these, the runs added for a study of the band edges with spin–orbit coupling (methods run: r²SCAN, r²SCAN+SOC) used 35 vCPU-minutes.", "A calculation may also rest on runs that weren't added for it."]}}